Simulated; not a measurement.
{"formula": "Fe4AlGe", "space_group": "C2/m", "property": "magnetic ground state among collinear orders", "method": {"name": "r²SCAN", "program": "dft", "known_error": "On metals of V to Ni other than oxides and halides in our tests, it told rightly whether a magnet has a net moment or is an antiferromagnet in 82 of 96, made strong magnets' net moments 14% too large on average, and gave moments to 13 of 22 that have no magnetic order. Its competing phases and elements may have used one too. Put on one zero, their energies agreed within 0.13 meV per atom in nine of ten, but about one magnetic run in fifty ended in another state."}, "notes": ["The moments are spins alone, and a site's is that within a sphere whose radius is about 0.4 of its atom's shortest bond.", "A label such as Fe1 counts that element's sites, in the structure's order.", "Moments that are too large can reverse the polarisation's sign, as they do in iron.", "r²SCAN puts the magnetic metals Cr, Fe and Co too low in energy beside many of their compounds, so one that has been made can seem unstable, most of all where that element is among its competing phases.", "In our tests r²SCAN made most magnetic metals' net moments too large, a few by over half. A weak moment can be several times too large, and even a large one may not be real."], "caution": "Some of these results are doubtful; see the notes after them.", "structure": {"cell": {"a": 8.761, "b": 4.085, "c": 5.151, "beta": 126.12}, "sites": [["Fe", "4i", 0.3312, 0, 0.0099], ["Fe", "4i", 0.3354, 0, 0.5189], ["Al", "2a", 0, 0, 0], ["Ge", "2c", 0, 0, 0.5]], "relaxed_in": "r²SCAN", "starting_structure": "a calculated one from the Alexandria database"}, "values": {"magnetic_order": "ferromagnetic", "kind_of_order_is_decided_in_this_method": true, "net_moment_μB_per_formula_unit": 10.04, "magnetisation_T": 1.57, "site_moments_μB": {"Fe1": 2.62, "Fe2": 2.61, "Al": -0.08}, "spin_polarisation_at_fermi_level_percent": -30, "list_of_orders": [{"order": "parallel spins", "energy_meV_per_magnetic_atom": 0}, {"order": "spins opposed in none of the Fe1–Fe1 pairs at 2.46 Å, all of the Fe1–Fe2 pairs at 2.46 Å, none of the Fe2–Fe2 pairs at 2.47 Å and none of the Fe1–Fe2 pairs at 2.60 Å", "energy_meV_per_magnetic_atom": 106}, {"order": "spins opposed in half of the Fe1–Fe1 pairs at 2.46 Å, none of the Fe1–Fe2 pairs at 2.46 Å, half of the Fe2–Fe2 pairs at 2.47 Å and none of the Fe1–Fe2 pairs at 2.60 Å", "energy_meV_per_magnetic_atom": 111}, {"order": "spins opposed in all of the Fe1–Fe1 pairs at 2.46 Å, none of the Fe1–Fe2 pairs at 2.46 Å, none of the Fe2–Fe2 pairs at 2.47 Å and all of the Fe1–Fe2 pairs at 2.60 Å", "energy_meV_per_magnetic_atom": 189}]}, "ground_state": {"method": "r²SCAN", "program": "dft", "energy_above_hull_meV_per_atom": 39}, "notes_on_the_results": {"notes": ["By their coarse meshes of k-points, the list's energies can be several meV off.", "The polarisation is averaged over about 0.1 eV, and is negative since it favours the minority spin.", "This is the lowest state found from 26 collinear starts. The list's distances and energies, per Fe, are from rougher runs with fewer k-points, on the structure relaxed from parallel spins. With the two compared states relaxed and with the full k-points, the best other state lies 88 meV per Fe higher. The list leaves out further states, from +129 up."]}}